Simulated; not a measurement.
{"formula": "Fe4Pt5Zn", "space_group": "P4/mmm", "property": "magnetic moments under pressure", "method": {"name": "r²SCAN, from cells of slightly less and more volume with the shape and atoms relaxed, at 0 K", "program": "dft", "known_error": "In our tests of r²SCAN on three strongly magnetic metals, the net moment's fall with pressure was within 12% of the measured one in two of them, but three times too small in YFe₂, and in 29 crystals whose d ln m/d ln V was 1 or more, another meta-GGA found no magnetic order in half, and typically differed by a factor of two in the rest."}, "notes": ["The values leave out spin–orbit coupling.", "The remaining notes are on the crystal's structure and ground state.", "r²SCAN puts the magnetic metals Cr, Fe and Co too low in energy beside many of their compounds, so one that has been made can seem unstable, most of all where that element is among its competing phases.", "r²SCAN can give a metal moments that are too large, or that the real one lacks, and can choose the wrong order."], "values": {"log_moment_slope_with_log_volume": 0.41, "hydrostatic_bulk_modulus_GPa": 213}, "structure": {"cell": {"a": 2.756, "c": 18.362}, "sites": [["Fe", "2g", 0, 0, 0.1004], ["Fe", "2g", 0, 0, 0.301], ["Pt", "1c", 0.5, 0.5, 0], ["Pt", "2h", 0.5, 0.5, 0.2008], ["Pt", "2h", 0.5, 0.5, 0.4003], ["Zn", "1b", 0, 0, 0.5]], "relaxed_in": "r²SCAN", "starting_structure": "a calculated one from the Alexandria database"}, "ground_state": {"method": "r²SCAN", "program": "dft", "energy_above_hull_meV_per_atom": 4, "magnetic_order": "ferromagnetic"}, "notes_on_the_results": {"notes": ["With 2% less and more volume (steps of 0.02 in ln V), and the shape and atoms relaxed, in the same magnetic order, the pressure changes by +4.45 and −4.07 GPa, which is a bulk modulus of 213 GPa. Each 1% of volume changes a by 0.33% and c by 0.35%.", "The integral of the spin density's size, which is 1.58 μB per atom, changes by −0.88% when squeezed and by +0.77% when stretched, so d ln m/d ln V is 0.41. The net moment changes by −0.121 and +0.099 μB per formula unit."]}, "run_times": {"this_property": ["r²SCAN relaxation in a fixed cell, 5 runs (10 atoms, 676 k-points, spin-polarised): from 15 s (1 step) to 28 s (3 steps) on 16 vCPUs (AMD EPYC), summing to 1.9 min."]}}